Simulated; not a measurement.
{"formula": "MnPt6Cu", "space_group": "Fm-3m", "property": "magnetic moments under pressure", "method": {"name": "r²SCAN, from cells of slightly less and more volume with the shape and atoms relaxed, at 0 K", "program": "dft", "known_error": "In our tests of r²SCAN on three strongly magnetic metals, the net moment's fall with pressure was within 12% of the measured one in two of them, but three times too small in YFe₂, and in 29 crystals whose d ln m/d ln V was 1 or more, another meta-GGA found no magnetic order in half, and typically differed by a factor of two in the rest."}, "notes": ["The values leave out spin–orbit coupling.", "The remaining notes are on the crystal's structure and ground state.", "A non-collinear magnetic order, of which none was calculated, may be lower.", "r²SCAN can give a metal moments that are too large, or that the real one lacks, and can choose the wrong order."], "caution": "The crystal's structure or ground state is in some doubt; see the notes after the results.", "structure": {"cell": {"a": 7.778}, "sites": [["Mn", "4a", 0, 0, 0], ["Pt", "24d", 0, 0.25, 0.25], ["Cu", "4b", 0.5, 0.5, 0.5]], "relaxed_in": "r²SCAN", "starting_structure": "a calculated one from the Materials Project"}, "values": {"log_moment_slope_with_log_volume": 0.42, "hydrostatic_bulk_modulus_GPa": 233}, "ground_state": {"method": "r²SCAN", "program": "dft", "energy_above_hull_meV_per_atom": 15, "magnetic_order": "antiferromagnetic"}, "notes_on_the_results": {"notes": ["With 2% less and more volume (steps of 0.02 in ln V), and the shape and atoms relaxed, in the same magnetic order, the pressure changes by +4.91 and −4.41 GPa, which is a bulk modulus of 233 GPa.", "The integral of the spin density's size, which is 0.57 μB per atom, changes by −0.87% when squeezed and by +0.82% when stretched, so d ln m/d ln V is 0.42.", "The remaining notes are on the crystal's structure and ground state.", "Another structure of this formula, one from Alexandria in space group P4/mmm, lies 14 meV per atom below the crystal."]}, "run_times": {"this_property": ["r²SCAN relaxation in a fixed cell, 5 runs (16 atoms, 392 k-points, spin-polarised, 1 step): 22 to 28 s each on 16 vCPUs, summing to 2.1 min."]}}